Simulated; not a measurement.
{"formula": "LaAgZn3", "space_group": "P6_3/mmc", "property": "Bader charges", "method": {"name": "r²SCAN, with Bader's analysis of the density", "program": "our DFT code", "known_error": "In our tests on over 100 crystals, our DFT code's and VASP's mean charges of an element differed by 0.01 e in the median, and by about 0.3 e at most, in perchlorates, where our DFT code's match a calculation with all the electrons."}, "notes": ["A Bader charge is not an oxidation state: in a salt it's usually smaller, and in an alloy it also counts how the atoms share the space.", "Our own script averages the atoms' charges, and gives any maximum of the density on a bond between two like atoms of a non-metal or metalloid to those atoms.", "Electrons between the atoms, as in an electride, count as an atom's unless the density has a maximum there."], "structure": {"cell": {"a": 6.439, "c": 5.639}, "sites": [["La", "2c", "1/3", "2/3", 0.25], ["Ag", "2a", 0, 0, 0], ["Zn", "6h", 0.8019, 0.6038, 0.25]], "relaxed_in": "r²SCAN", "starting_structure": "a calculated one from the Alexandria database"}, "values": {"mean_charges_e": {"La": 1.36, "Ag": -0.47, "Zn": -0.3}, "mean_basin_volumes_Å3": {"La": 23.8, "Ag": 20.2, "Zn": 19.1}}, "ground_state": {"method": "r²SCAN", "program": "our DFT code", "energy_above_hull_meV_per_atom": 93, "magnetic_order": "none"}, "run_times": {"this_property": ["Our DFT code, r²SCAN single point with Bader charges (10 atoms, 576 k-points): 39 s on 4 vCPUs (Intel Xeon)."]}}